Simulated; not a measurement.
{"subject": "Diffusion of one Mg adatom on bare monoclinic HfO₂(-111)", "series": ["Adatoms on bare monoclinic HfO₂(-111), in which the adatom changes", "Mg adatoms on bare faces of compounds and semiconductors, in which the substrate changes"], "substrate": "The cell has Hf₃₆O₇₂ and one adatom, in 11.87 × 12.09 Å at 114°, and is 24.3 Å high. The slab was cut from the bulk crystal, with 3 trilayers, of which the lowest is held. Its back is bare. Its lattice constants are r²SCAN+rVV10's. The clean slab was relaxed in each semilocal method, also from one random shake, which found nothing lower by over 0.02 eV.", "method": {"r²SCAN+rVV10": "Plane-wave PAW in the DFT code, with a cutoff of 570 eV (the middle of a smooth one), 2 × 2 k-points centred on Γ, Gaussian smearing of 0.01 eV extrapolated to zero, and a dipole correction. Spin is collinear, with a free moment. Each site and saddle is converged to 0.03 eV/Å on DFT's own forces, and each saddle's DFT curvature along its path is negative or nearly zero, unless a doubt says otherwise. Forces had an SCF tolerance of 1e-6 eV an atom, which is looser than the default. Each energy had the default, and the program's search for lower electronic states.", "rev-vdW-DF2": "Converged in the same way in the same cell, with a cutoff of 510 eV. r²SCAN+rVV10's points didn't give its barriers, so it had a search of its own, from those paths.", "PBEsol": "Converged in the same way in the same cell, with a cutoff of 510 eV. r²SCAN+rVV10's points didn't give its barriers, so it had a search of its own, from those paths.", "HSE06+D3(BJ)": "Single points on r²SCAN+rVV10's structures, at 510 eV, with the search for lower electronic states. D3 has its published weights, under which its coefficients can jump along a path, so the barriers are HSE06's without it. Only each route's highest saddle was repeated.", "search": "The learned potential PET-MAD-S v1.6.0 and then PET-OMat-S v1.0.0, corrected to this case's 184 r²SCAN+rVV10 points, proposed the structures. From 31 unlike places it found 8 sites and traced 13 paths between sites. Exchange with the surface's atoms isn't covered. Every energy here is DFT's, but which sites a saddle joins, and the stability of each point in other directions, rest on that corrected potential. One more round let routes stop at minima beneath the surface that lie above the lowest site, and gave no clearly lower route on the corrected potential.", "left_out": "The energies have no zero-point or thermal part, and no spin–orbit coupling. The cell is neutral, and the surface has no defects but those named."}, "known_errors": ["Against 87 measured barriers on flat faces, mostly of metals, r²SCAN+rVV10's median error is 26% (0.08 eV), more often too high than too low, which misses our mark of 20%. Between cases that share an adatom or a substrate and differ by over 0.1 eV, it has the right order in 169 of 186 pairs, with a mean error of 47% of the mean difference. The measurements have errors too, and those of different laboratories sometimes differ severalfold. Only 9 of them aren't on metals (Ge(001), Si(001), TiO2(110), graphene), and there the median error is 31% (0.09 eV), or 26% in PBEsol.", "Against 26 measured adsorption energies of metal atoms, nearly all on metals, r²SCAN+rVV10's median error is 26% (0.53 eV; always guessing the measured median gives 15%), and it binds too strongly in 21. That misses our mark of 10%.", "A harder search from other starts, begun on another potential, was made for 19 random cases of this sort (4 slower ones, on the less symmetric faces above all, had not ended, and may do worse). It changed 1 of 18 barriers by over 0.03 eV (+0.12 eV), and 3 more had a value in only one of the searches. Rearranged structures are only met by chance, and it met one over 0.1 eV below the usual search's lowest in 4 of those cases. In one its lowest site was 0.1 eV (3%) lower.", "Thicker or wider slabs of this sort weren't tried with an adatom."], "meanings": "An adsorption energy is from the clean slab and the free atom, and is negative where the atom binds. A barrier for hopping is the highest saddle on the lowest route that was found from the adatom's lowest site to a copy of it, less that site's energy. A structure counts as rearranged, and not as a site, if an atom of the slab has left its place, or if the adatom lies over 2 Å below where it would touch the slab from above (by covalent radii).", "doubts": ["Some of these results are doubtful; see the notes after them."], "energies_eV": {"barrier for hopping, in the easiest direction": {"r²SCAN+rVV10": 0.869, "PBEsol": 0.797, "HSE06": 0.764}, "barrier for hopping, in any other direction": {"r²SCAN+rVV10": 0.878, "PBEsol": 0.815, "HSE06": 0.775}, "adsorption energy": {"r²SCAN+rVV10": -1.2, "rev-vdW-DF2": -0.906, "PBEsol": -1.074, "HSE06+D3(BJ)": -1.191}}, "not_found": ["The barrier for hopping in the easiest direction isn't given in rev-vdW-DF2, as rev-vdW-DF2's lowest route runs below the site from which it starts, by 0.21 eV on the corrected potential (though DFT converged no well as deep), so the atom may be trapped on the way. That route's top lies 0.63 eV above the site.", "The barrier for hopping in any other direction isn't given in rev-vdW-DF2, as rev-vdW-DF2's lowest route runs below the site from which it starts, by 0.21 eV on the corrected potential (though DFT converged no well as deep), so the atom may be trapped on the way. That route's top lies 0.63 eV above the site."], "agreement_between_methods": ["The barrier for hopping spans 0.105 eV among these 3 methods, or 13% of their mean size.", "The adsorption energy spans 0.294 eV among these 4 methods, or 27% of their mean size.", "They agree on the sign of each energy that more than one of them gives."], "rates_per_second": {"about": "At 25, 100, 250 and 400 °C, for crossing one copy of that saddle from the site that its barrier counts from, by transition-state theory with no tunnelling or recrossing. Every method takes r²SCAN+rVV10's prefactors, which treat the adatom alone, on a held slab, as a quantum harmonic oscillator. The prefactors haven't been checked against measurements, and an error of 0.1 eV in a barrier changes a rate 49-fold at 25 °C and 5.6-fold at 400 °C.", "hopping, in the easiest direction": {"prefactor": "1.8e14, 1.7e14, 1.6e14, 1.5e14 (assumed to be that for hopping in any other direction, so these rates may be tenfold off or more)", "r²SCAN+rVV10": "3.6e-1, 3.0e2, 6.7e5, 4.8e7", "PBEsol": "5.9e0, 2.8e3, 3.3e6, 1.7e8", "HSE06": "2.1e1, 7.9e3, 6.8e6, 2.9e8", "fastest_over_slowest": "60, 26, 10, 6.1"}, "hopping, in any other direction": {"prefactor": "1.8e14, 1.7e14, 1.6e14, 1.5e14 (from vibrations of 6.3, 7.2 and 9.1 THz at the site, and 1.0 and 2.8 THz across the saddle)", "r²SCAN+rVV10": "2.5e-1, 2.3e2, 5.4e5, 4.1e7", "PBEsol": "2.9e0, 1.6e3, 2.2e6, 1.2e8", "HSE06": "1.4e1, 5.6e3, 5.4e6, 2.4e8", "fastest_over_slowest": "55, 25, 9.8, 5.9"}}, "routes_in_r²SCAN+rVV10": {"barrier for hopping, in the easiest direction": "On the corrected potential the route has 4 moves, of 1.4, 3.3, 1.4 and 1.1 Å, and advances by (-5.6, 3.7) Å.", "barrier for hopping, in any other direction": "On the corrected potential the route has 5 moves, of 1.4, 3.1, 2.1, 1.7 and 1.1 Å, and advances by (-6.3, -3.7) Å."}, "sites_and_saddles_in_r²SCAN+rVV10": {"lowest site": {"nearest_neighbours_A": "1 O at 2.03, 1 O at 2.05, 1 Hf at 2.94, 1 O at 2.98, 1 Hf at 3.03", "height_over_the_clean_slab's_outermost_atom_A": 0.96, "most_displaced_atom_of_the_slab": "O, by 1.02 Å, with its neighbours 1 Mg at 2.03, 1 Hf at 2.05, 1 Hf at 2.11 Å", "adatom's_Bader_charge_e": 1.12, "adatom's_Hirshfeld_moment_muB": 0.0, "highest_filled_and_lowest_empty_level_at_the_sampled_k_points_from_the_vacuum_eV": {"r²SCAN+rVV10": [-3.94, -2.38], "HSE06+D3(BJ)": [-4.13, -1.95]}, "atoms_around_the_adatom_A": "Mg 0.00 0.00 0.00; O -1.39 1.11 -0.98; O 1.41 1.17 -0.92; Hf -0.41 -2.08 -2.04; O 1.55 -1.24 -2.23; Hf 0.04 2.35 -1.91; Hf 2.66 0.47 -2.41; O -2.36 -1.21 -2.72; Hf -2.95 0.80 -2.27; O 1.05 1.48 -3.44; O -1.70 -3.51 -1.37; O 0.83 -3.65 -1.90"}, "saddle of the hop in the easiest direction": {"energy_over_the_lowest_site_eV": 0.869, "nearest_neighbours_A": "1 O at 2.88, 1 Hf at 3.41, 1 O at 3.91, 1 Hf at 3.93", "height_over_the_clean_slab's_outermost_atom_A": 1.92, "most_displaced_atom_of_the_slab": "O, by 0.09 Å", "adatom's_Bader_charge_e": 0.2, "adatom's_Hirshfeld_moment_muB": 0.0, "highest_filled_and_lowest_empty_level_at_the_sampled_k_points_from_the_vacuum_eV": {"r²SCAN+rVV10": [-4.96, -2.41], "HSE06+D3(BJ)": [-5.17, -2.12]}, "adatom's_rough_share_of_the_motion_along_the_path": 0.97, "atoms_around_the_adatom_A": "Mg 0.00 0.00 0.00; O 1.29 -0.75 -2.47; Hf -0.62 -0.30 -3.34; O -1.77 1.49 -3.15; Hf 2.46 1.18 -2.83; O -2.55 -0.83 -2.89; O 1.31 3.07 -2.37"}, "saddle of the hop in another direction": {"energy_over_the_lowest_site_eV": 0.878, "nearest_neighbours_A": "1 O at 2.77, 1 Hf at 3.34", "height_over_the_clean_slab's_outermost_atom_A": 1.85, "most_displaced_atom_of_the_slab": "O, by 0.09 Å", "adatom's_Bader_charge_e": 0.22, "adatom's_Hirshfeld_moment_muB": 0.0, "highest_filled_and_lowest_empty_level_at_the_sampled_k_points_from_the_vacuum_eV": {"r²SCAN+rVV10": [-4.84, -2.48], "HSE06+D3(BJ)": [-5.04, -2.18]}, "adatom's_rough_share_of_the_motion_along_the_path": 0.92, "atoms_around_the_adatom_A": "Mg 0.00 0.00 0.00; O 1.41 0.06 -2.39; Hf -0.50 0.49 -3.26; O -2.44 -0.05 -2.88; O -2.16 -2.56 -1.84; O -0.07 -1.50 -3.78; Hf 1.98 -1.98 -3.02; O -1.64 2.28 -3.02"}, "other site 1": {"energy_over_the_lowest_site_eV": 0.685, "nearest_neighbours_A": "1 O at 2.02, 1 Hf at 3.25, 1 Hf at 3.29", "height_over_the_clean_slab's_outermost_atom_A": 1.49, "most_displaced_atom_of_the_slab": "O, by 0.22 Å", "adatom's_Bader_charge_e": 0.42, "adatom's_Hirshfeld_moment_muB": 0.0, "highest_filled_and_lowest_empty_level_at_the_sampled_k_points_from_the_vacuum_eV": {"r²SCAN+rVV10": [-4.48, -2.72]}, "atoms_around_the_adatom_A": "Mg 0.00 0.00 0.00; O 0.31 -0.58 -1.91; Hf 1.56 1.57 -2.38; Hf -1.57 -0.01 -2.89; O 3.03 0.62 -1.48; Hf 0.91 -2.52 -2.66; O -0.30 1.50 -3.58; O 0.39 3.42 -1.97; O -1.13 -2.00 -3.44"}}, "in_the_other_searches": {"rev-vdW-DF2": {"lowest site": {"nearest_neighbours_A": "1 O at 2.07, 1 O at 2.08, 1 Hf at 2.96, 1 O at 2.99, 1 Hf at 3.07", "size_of_the_adatom's_moment_muB": 0.0}, "saddle of the easiest hop": {"nearest_neighbours_A": "1 O at 2.75, 1 Hf at 3.40, 1 Hf at 3.93", "size_of_the_adatom's_moment_muB": 0.0}}, "PBEsol": {"lowest site": {"nearest_neighbours_A": "1 O at 2.05, 1 O at 2.07, 1 Hf at 2.94, 1 O at 2.95, 1 Hf at 3.04", "size_of_the_adatom's_moment_muB": 0.0}, "saddle of the easiest hop": {"nearest_neighbours_A": "1 O at 2.77, 1 Hf at 3.36, 1 Hf at 3.63", "size_of_the_adatom's_moment_muB": 0.0}}}, "clean_surface": {"band_edges_on_a_Γ_centred_2x2_mesh_from_the_vacuum_eV": {"r²SCAN+rVV10": [-6.84, -2.36], "HSE06+D3(BJ)": [-7.53, -1.91]}, "the_same_at_the_k_points_of_the_adatom's_runs,_which_can_miss_the_edges": {"r²SCAN+rVV10": [-6.84, -2.36], "HSE06+D3(BJ)": [-7.53, -1.91]}}, "free_atom": {"moment_muB": {"r²SCAN+rVV10": 0.0, "rev-vdW-DF2": 0.0, "PBEsol": 0.0, "HSE06+D3(BJ)": 0.0}}, "notes_on_the_results": {"doubts": ["The search in rev-vdW-DF2 and PBEsol ended with a site or path that DFT hadn't converged and that might change a barrier.", "In rev-vdW-DF2 and PBEsol the routes are those of an earlier round of the search. The last round's corrected potential lost one of them, or put its site or top at a point that DFT hadn't converged, within 0.1 eV."]}, "run_times": ["r²SCAN+rVV10 relaxation of a clean slab (108 atoms): 314 s on 16 vCPUs (AMD EPYC).", "search for sites and paths on the learned potential PET-MAD-S v1.6.0 (109 atoms): 1,752 s on 16 vCPUs (AMD EPYC).", "r²SCAN+rVV10 single points that steer the search in the DFT code, 32 runs (109 atoms): 77 to 1,776 s each on 16 vCPUs (AMD EPYC, AMD EPYC 9755, Intel Xeon, Intel Xeon 6975P-C, Intel Xeon Platinum 8488C).", "search for sites and paths on the learned potential PET-OMat-S v1.0.0, corrected to the DFT points so far, 35 runs (109 atoms): 949 to 4,279 s each on 16 vCPUs (AMD EPYC, Intel Xeon).", "r²SCAN+rVV10 points that settle a minimum, and its search for lower states, in the DFT code (109 atoms): 2,629 s on 16 vCPUs (Intel Xeon).", "r²SCAN+rVV10 points that settle a saddle, and its search for lower states, in the DFT code, 4 runs (109 atoms): 1,762 to 7,467 s each on 16 vCPUs (AMD EPYC, Intel Xeon).", "r²SCAN+rVV10 points that settle a saddle, and its search for lower states, in the DFT code, 7 runs (109 atoms): 70 to 339 s each on one H100.", "r²SCAN+rVV10 single points that steer the search in the DFT code, 3 runs (109 atoms): 16 to 32 s each on one H100.", "r²SCAN+rVV10 points that settle a minimum, and its search for lower states, in the DFT code (109 atoms): 122 s on one H100.", "r²SCAN+rVV10 single point of a clean slab, with the search for lower states, in the DFT code (108 atoms): 227 s on 16 vCPUs (AMD EPYC).", "r²SCAN+rVV10 states of a free atom in the DFT code (1 atoms): 65 s on 8 vCPUs (AMD EPYC).", "r²SCAN+rVV10 single point of a clean slab, for its band edges, in the DFT code (108 atoms): 9 s on one H200.", "r²SCAN+rVV10 single points for the adatom's vibrations in the DFT code, 3 runs (109 atoms): 24 to 25 s each on one H100.", "rev-vdW-DF2 relaxation of a clean slab, 2 runs (108 atoms): 100 to 185 s each on 16 vCPUs (AMD EPYC, Intel Xeon 6975P-C).", "rev-vdW-DF2 single point of a clean slab, with the search for lower states, in the DFT code (108 atoms): 292 s on 16 vCPUs (Intel Xeon).", "rev-vdW-DF2 states of a free atom in the DFT code (1 atoms): 17 s on 8 vCPUs (AMD EPYC).", "rev-vdW-DF2 points that settle a minimum, and its search for lower states, in the DFT code, 4 runs (109 atoms): 39 to 63 s each on one H100.", "rev-vdW-DF2 points that settle a saddle, and its search for lower states, in the DFT code, 29 runs (109 atoms): 32 to 211 s each on one H100.", "rev-vdW-DF2 single points that steer the search in the DFT code, 31 runs (109 atoms): 11 to 34 s each on one H100.", "PBEsol relaxation of a clean slab, 2 runs (108 atoms): 100 to 491 s each on 16 vCPUs (Intel Xeon, Intel Xeon 6975P-C).", "PBEsol single point of a clean slab, with the search for lower states, in the DFT code (108 atoms): 836 s on 16 vCPUs (Intel Xeon).", "PBEsol states of a free atom in the DFT code (1 atoms): 8 s on 8 vCPUs (AMD EPYC).", "PBEsol points that settle a minimum, and its search for lower states, in the DFT code (109 atoms): 46 s on one H100.", "PBEsol points that settle a saddle, and its search for lower states, in the DFT code, 31 runs (109 atoms): 32 to 177 s each on one H100.", "PBEsol single points that steer the search in the DFT code, 42 runs (109 atoms): 10 to 29 s each on one H100.", "HSE06+D3(BJ) single point of a clean slab, with the search for lower states, in the DFT code (108 atoms): 1,748 s on 32 vCPUs (AMD EPYC).", "HSE06+D3(BJ) states of a free atom in the DFT code (1 atoms): 50 s on 8 vCPUs (AMD EPYC 9755).", "HSE06+D3(BJ) single point of a clean slab, for its band edges, in the DFT code (108 atoms): 179 s on 32 vCPUs (AMD EPYC).", "HSE06+D3(BJ) single points, with the search for lower states, in the DFT code (109 atoms): 212 s on one H100."]}